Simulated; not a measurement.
{"formula": "Co2NiGa4", "space_group": "I4/mmm", "property": "magnetic moments under pressure", "method": {"name": "r²SCAN, from cells of slightly less and more volume with the shape and atoms relaxed, at 0 K", "program": "dft", "known_error": "In our tests of r²SCAN on three strongly magnetic metals, the net moment's fall with pressure was within 12% of the measured one in two of them, but three times too small in YFe₂, and in 29 crystals whose d ln m/d ln V was 1 or more, another meta-GGA found no magnetic order in half, and typically differed by a factor of two in the rest."}, "notes": ["The remaining notes are on the crystal's structure and ground state.", "r²SCAN puts the magnetic metals Cr, Fe and Co too low in energy beside many of their compounds, so one that has been made can seem unstable, most of all where that element is among its competing phases.", "r²SCAN can give a metal moments that are too large, or that the real one lacks, and can choose the wrong order."], "structure": {"cell": {"a": 5.691, "c": 5.647}, "sites": [["Co", "4c", 0, 0.5, 0], ["Ni", "2a", 0, 0, 0], ["Ga", "8f", 0.25, 0.25, 0.25]], "relaxed_in": "r²SCAN", "starting_structure": "a calculated one from the Alexandria database"}, "values": {"log_moment_slope_with_log_volume": 2.5, "hydrostatic_bulk_modulus_GPa": 153}, "ground_state": {"method": "r²SCAN", "program": "dft", "energy_above_hull_meV_per_atom": 57, "magnetic_order": "antiferromagnetic"}, "notes_on_the_results": {"notes": ["With 2% less and more volume (steps of 0.02 in ln V), and the shape and atoms relaxed, in the same magnetic order, the pressure changes by +3.22 and −2.92 GPa, which is a bulk modulus of 153 GPa. Each 1% of volume changes a by 0.32% and c by 0.36%.", "The integral of the spin density's size, which is 0.29 μB per atom, changes by −4.92% when squeezed and by +5.07% when stretched, so d ln m/d ln V is 2.50."]}, "run_times": {"this_property": ["r²SCAN relaxation in a fixed cell, 5 runs (14 atoms, 432 k-points, spin-polarised, 1 step): 13 to 31 s each on 16 vCPUs, summing to 1.9 min."]}}